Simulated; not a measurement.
{"formula": "LaCoNi2", "space_group": "R3m", "property": "relaxed structure and formation energy", "method": {"name": "r²SCAN", "program": "dft", "known_error": "On magnetic metals in our tests, it missed measured formation enthalpies by 0.08 eV per atom and volumes by 2% on average. Its competing phases and elements may have used any of our builds. Put on one zero, their energies agreed within 0.13 meV per atom in nine of ten, but about one magnetic run in fifty ended in another state."}, "notes": ["A learned potential took the relaxation's first steps, and DFT finished it. No distortion of lower symmetry was looked for, except any that an order of spins or orbitals brings, so the crystal may be unstable against one.", "The hull is built from a list of measured and predicted phases of these elements, in the same method. Most of those were relaxed by a learned potential and then loosely by DFT, which in a few left the potential's cell as it was.", "In our tests the cohesive energies of 22 transition metals missed by 0.4 eV per atom on average, and a compound carries its elements' errors in proportion.", "The states at the Fermi level are averaged over about 0.1 eV.", "A label such as Ni1 counts that element's sites, in the structure's order.", "The formation energy is relative to double hcp La, ferromagnetic fcc Co (lower in r²SCAN than its usual form) and ferromagnetic fcc Ni.", "Our list of phases has no other structure of this formula, so none was compared.", "r²SCAN puts the magnetic metals Cr, Fe and Co too low in energy beside many of their compounds, so one that has been made can seem unstable, most of all where that element is among its competing phases. In our tests, the formation energies of CoSb, Co₂P, Zr₂Co, HfCo₂, FeGe, FeSi and Cr₃Si lay about 0.1 to 0.2 eV per atom above measured ones, but those of Pt's alloys with Cr or Fe (CrPt₃, FePt, FePt₃ and Fe₃Pt) lay about as far below.", "r²SCAN can give a metal moments that are too large, or that the real one lacks, and can choose the wrong order."], "caution": "Some of these results are doubtful; see the notes after them.", "values": {"formation_energy_eV_per_atom": -0.111, "energy_above_hull_meV_per_atom": 96, "cohesive_energy_eV_per_atom": 4.6, "band_gap_eV": 0.0, "states_at_fermi_level_per_eV_per_atom": 0.55, "unenhanced_sommerfeld_coefficient_mJ_per_K2_per_mol_of_atoms": 1.29, "density_g_per_cm3": 7.45, "volume_Å3_per_atom": 17.58, "magnetic_order": "ferromagnetic", "kind_of_order_is_decided_in_this_method": false, "net_moment_μB_per_formula_unit": 2.05, "dimensions_of_bonding": 3, "is_polar": true, "nearest_neighbours_Å": {"Co–Ni": 2.36, "Ni–Ni": 2.39, "La–Co": 2.69}, "neighbours": {"La": "4 Co (1 at 2.69 and 3 at 3.21 Å) and 10 Ni (1 at 2.76 and 9 at 3.16 to 3.45 Å)", "Co": "6 Ni (3 at 2.36 and 3 at 2.43 Å) and 4 La (1 at 2.69 and 3 at 3.21 Å)", "Ni1": "3 Co at 2.36 Å, 3 Ni at 2.39 Å and 6 La (3 at 3.33 and 3 at 3.45 Å) [distorted icosahedron]", "Ni2": "3 Ni at 2.39 Å, 3 Co at 2.43 Å and 4 La (1 at 2.76 and 3 at 3.16 Å)"}, "lowest_mixture_of_other_formulas": [{"formula": "La7Ni16", "space_group": "I-42m", "share_of_atoms": 0.639, "formation_energy_eV_per_atom": -0.278, "structure_is_from": "the Materials Project"}, {"formula": "Co", "share_of_atoms": 0.25}, {"formula": "LaNi", "space_group": "Cmcm", "share_of_atoms": 0.111, "formation_energy_eV_per_atom": -0.264, "structure_is_from": "the Materials Project"}], "energy_above_that_mixture_meV_per_atom": 96}, "structure": {"cell": {"a": 4.084, "c": 14.601}, "sites": [["La", "3a", 0, 0, 0], ["Co", "3a", 0, 0, 0.1842], ["Ni", "3a", 0, 0, 0.5055], ["Ni", "3a", 0, 0, 0.8112]], "relaxed_in": "r²SCAN", "before_relaxation": {"source": "a calculated one from the Alexandria database", "space_group": "R3m", "cell": {"a": 4.133, "c": 14.204}, "sites": [["La", "3a", 0, 0, 0], ["Co", "3a", 0, 0, 0.1828], ["Ni", "3a", 0, 0, 0.5023], ["Ni", "3a", 0, 0, 0.8103]]}}, "notes_on_the_results": {"notes": ["The magnetic order is undecided, since the lowest states are too close to rank with confidence."]}, "run_times": {"relaxation_and_ground_state": ["The learned potential PET-OMat, first guess at the structure, which DFT may not use (4 atoms): 10 s on 4 vCPUs (Intel Xeon).", "r²SCAN single point, 9 runs: from 7 s (4 atoms, 675 k-points, spin-polarised, light settings) to 37 s (8 atoms, 392 k-points, spin-polarised, light settings) on 4 vCPUs, summing to 2.8 min.", "r²SCAN single point, 6 runs (spin-polarised): from 18 s (8 atoms, 350 k-points, light settings) to 90 s (16 atoms, 216 k-points, light settings) on 16 vCPUs, summing to 4.8 min.", "r²SCAN relaxation (4 atoms, 675 k-points, spin-polarised, 6 steps): 41 s on 4 vCPUs (Intel Xeon).", "r²SCAN relaxation, 3 runs (spin-polarised): from 45 s (4 atoms, 4,000 k-points, 6 steps) to 53 s (8 atoms, 2,000 k-points, 4 steps) on 16 vCPUs, summing to 2.5 min.", "r²SCAN single point with band energies (4 atoms, 4,000 k-points, bands at 366 k-points, spin-polarised): 17 s on 16 vCPUs (AMD EPYC).", "Together these used 2.3 vCPU-hours."]}}